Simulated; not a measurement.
{"formula": "Ba2Zn3", "space_group": "R-3m", "property": "Bader charges", "method": {"name": "r²SCAN, with Bader's analysis of the density", "program": "our DFT code", "known_error": "In our tests on over 100 crystals, our DFT code's and VASP's mean charges of an element differed by 0.01 e in the median, and by about 0.3 e at most, in perchlorates, where our DFT code's match a calculation with all the electrons."}, "notes": ["Sites are numbered by element in the order of the structure's list, and are given only where an element's atoms differ by 0.05 e or more.", "A Bader charge is not an oxidation state: in a salt it's usually smaller, and in an alloy it also counts how the atoms share the space.", "Our own script averages the atoms' charges, and gives any maximum of the density on a bond between two like atoms of a non-metal or metalloid to those atoms.", "Electrons between the atoms, as in an electride, count as an atom's unless the density has a maximum there.", "The remaining notes are on the crystal's structure and ground state.", "r²SCAN can give a metal moments that are too large, or that the real one lacks, and can choose the wrong order."], "caution": "The crystal's structure or ground state is in some doubt; see the notes after the results.", "values": {"mean_charges_e": {"Ba": 1.14, "Zn": -0.76}, "charges_of_unlike_sites_e": {"Zn1": -0.98, "Zn2": -0.65}, "mean_basin_volumes_Å3": {"Ba": 32.6, "Zn": 34.1}}, "structure": {"cell": {"a": 4.678, "c": 26.504}, "sites": [["Ba", "6c", 0, 0, 0.4177], ["Zn", "3a", 0, 0, 0], ["Zn", "6c", 0, 0, 0.166]], "relaxed_in": "r²SCAN", "starting_structure": "a calculated one from the Alexandria database"}, "ground_state": {"method": "r²SCAN", "program": "our DFT code", "energy_above_hull_meV_per_atom": 99, "magnetic_order": "antiferromagnetic"}, "notes_on_the_results": {"notes": ["The remaining notes are on the crystal's structure and ground state.", "The crystal lies 99 meV per atom above another structure of this formula, one from Alexandria in space group Immm."]}, "run_times": {"this_property": ["Our DFT code, r²SCAN single point with Bader charges (10 atoms, 289 k-points, spin-polarised): 49 s on 16 vCPUs (Intel Xeon)."]}}